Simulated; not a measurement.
{"step": "Cu(Me-amd)* → Cu(CH3NC(CH3)NCH2)* + H*", "abbreviations": {"Me-amd": "N,N'-dimethylacetamidinate, C4H9N2"}, "face": "Cu(111)", "about": "Part of a network of reactions for the thermal atomic layer deposition of Cu on itself. The slab was cut from the crystal at rev-vdW-DF2's lattice (a = 3.608 Å), and is 6.2 Å thick, with its lowest 50% of atoms held. In rev-vdW-DF2's tests of this slab with Cl, CO and an adatom, a finer k-mesh than the energies' moved an energy of adsorption by up to 0.02 eV (1.4%), a wider cell (where the site was the same) by 0.03 eV (2.2%), and more held layers by 0.04 eV (3.0%), where the percentages are of those energies' mean size.", "method": "Plane-wave PAW DFT in our DFT code. rev-vdW-DF2 made the structures and vibrations, from starts that learned potentials proposed, and r²SCAN+rVV10, optB88-vdW and RPBE are single points on those structures. optB88-vdW is close kin to rev-vdW-DF2, so their agreement shows little, and RPBE has no dispersion, so it binds large fragments too weakly. A star marks what is adsorbed. Each fragment is alone in its cell on a clean face, where a film that grows is crowded and rough. Energies are electronic, with no zero-point energy unless they say so. The slab is Cu64, with its lowest 32 atoms held, in a cell of 0.90 nm² by 25 Å, with a dipole correction. Its k-mesh is 2×2 shifted for structures and 4×4 shifted for energies, which are extrapolated from a Gaussian smearing of 0.2 eV. Each energy had a search for lower electronic states. rev-vdW-DF2's also tested for a magnet, and the other methods have spin only where it found one. Wavenumbers are with the slab held still, so by the reduced mass the stretch of a bond to one of its atoms is too low, by up to about half where that atom is much the lighter. Reactants and products are each at their lowest found, and apart, from runs that aren't among those timed here. For a metal complex that any cycle doses, a whole silane, H2, O2, O3 and N2O, that is only among the forms in which it lands from the gas. Free molecules and solids were relaxed in rev-vdW-DF2 too, in cells and meshes of their own, and each method has one cutoff for them and the slab. Atoms count as bonded within 1.22 times the sum of their covalent radii plus 0.1 Å, and hollows of different stacking aren't told apart.", "search": "The learned potential PET-MAD began 18 scans and 40 guesses with the bonds half made, and refined the lowest, which it also tried at 24 other places. Another learned potential climbed from 32 copies of the lowest tops. DFT tried 3 of the lowest paths, and a lower one may exist. Moves between sites and conformers are taken to be faster than the step. One calculator jumped between all these structures, which is the likely cause of any warning on its trajectory's energy.", "known_errors": ["Against 15 barriers of small molecules on Ru, Rh, Ir and NiAl, derived from measurements (three are those of functionals that match molecular beams, one of them RPBE), the mean absolute error was 0.41 eV (46% of the mean size) in rev-vdW-DF2, 0.50 (55%) in r²SCAN+rVV10, 0.35 (39%) in optB88-vdW and 0.16 (18%) in RPBE. On average rev-vdW-DF2 put the 7 from the gas 0.56 eV (77%) too low, the 5 splittings on the surface 0.29 eV (31%) too low and the 3 recombinations 0.28 eV (22%) too high. In rev-vdW-DF2, 29 differences between them of over 0.2 eV (0.87 on average) were 58% off, and 86% had the right sign. So rev-vdW-DF2 missed our pass mark (0.2 eV and 25%, with differences under 50% off and 85% right in sign). RPBE met it. Trends between faces are barely tested. No measured case had a halogen, a precursor or a large ligand, or was on Mo or a silicide.", "In all 26 whole reactions that were checked against tabulated enthalpies (of metal halides, carbonyls and RuO₄), all four methods put the way from the gaseous precursor to the film too far uphill, by a mean 1.6 to 1.9 eV a molecule (47% to 57% of the mean size). Their spread doesn't show this error, and how it's shared among the steps is unknown.", "A random 162 steps were searched again on PET-MAD alone, about three times as hard and from another seed. In rev-vdW-DF2 its top was over 0.1 eV lower (about 14% of a typical barrier) in 24, and that much higher in 11. Only 10 of the lower ones were converged saddles that lead to the products, and those were at most 0.5 eV lower.", "As a test of the program alone, VASP made r²SCAN+rVV10 single points on the same structures for 1099 steps of smaller fragments without spin. Its barriers differed from our DFT code's by a mean 0.004 eV (0.6% of their mean size), and by at most 0.03."], "outcome": "The top is a saddle that was converged on DFT's forces, with a negative curvature along its mode. DFT relaxations from its two sides gave the structures before and after it. Those could stop at 0.05 eV/Å, so either may be a shelf and no true minimum.", "top_above_the_reactants_eV": {"rev-vdW-DF2": 1.01, "r²SCAN+rVV10": 1.03, "optB88-vdW": 1.06, "RPBE": 1.03, "range": "0.05 eV, 5% of their mean size (0.05 eV without RPBE)"}, "top_above_the_free_molecule_eV": {"rev-vdW-DF2": -1.99, "r²SCAN+rVV10": -2.59, "optB88-vdW": -2.03, "RPBE": -0.44, "range": "2.15 eV, 122% of their mean size (0.60 eV without RPBE)", "signs": "agree"}, "reaction_energy_eV": {"rev-vdW-DF2": 0.6, "r²SCAN+rVV10": 0.45, "optB88-vdW": 0.71, "RPBE": 0.49, "range": "0.26 eV, 46% of their mean size (0.26 eV without RPBE)", "signs": "agree"}, "rates": {"about": "By transition-state theory, at kT/h over the highest in free energy of the top and the two sides, with no tunnelling, diffusion or count of equivalent paths. Where two fragments meet, a constant is per site, and is to be multiplied by both coverages. The adsorbate's atoms vibrate harmonically on a rigid slab, with imaginary modes and those under 50 cm⁻¹ raised to that, which understates the entropy of what is loosely bound.", "°C": [200, 300, 400], "forward": {"rev-vdW-DF2_zero_point_change_to_the_top_eV": -0.21, "rev-vdW-DF2_prefactor_over_the_top_at_300_°C_per_s": "1.2e+13", "log10_rate_constant_per_s": {"rev-vdW-DF2": [4.5, 6.0, 7.2], "r²SCAN+rVV10": [4.3, 5.9, 7.0], "optB88-vdW": [3.9, 5.6, 6.8], "RPBE": [4.2, 5.8, 7.0], "range": [0.6, 0.4, 0.4], "range_without_RPBE": [0.6, 0.4, 0.4]}}, "backward": {"rev-vdW-DF2_zero_point_change_to_the_top_eV": -0.02, "rev-vdW-DF2_prefactor_over_the_top_at_300_°C_per_s": "1.2e+13", "log10_rate_constant_per_s": {"rev-vdW-DF2": [8.8, 9.6, 10.2], "r²SCAN+rVV10": [7.2, 8.2, 9.0], "optB88-vdW": [9.5, 10.2, 10.7], "RPBE": [7.5, 8.5, 9.2], "range": [2.3, 2.0, 1.7], "range_without_RPBE": [2.3, 2.0, 1.7]}}, "from_the_gas": {"about": "Of an ideal gas that is trapped at every collision, and then either leaves or takes this step, on 15 sites a nm².", "collisions_per_site_and_s_at_10_Pa": [6600.0, 6000.0, 5600.0], "log10_chance_per_collision": {"rev-vdW-DF2": [0.0, 0.0, 0.0], "r²SCAN+rVV10": [0.0, 0.0, 0.0], "optB88-vdW": [0.0, 0.0, 0.0], "RPBE": [-0.6, -1.4, -2.0], "range": [0.6, 1.4, 2.0], "range_without_RPBE": [0.0, 0.0, 0.0]}}}, "in_rev-vdW-DF2": {"apart": {"Cu(Me-amd)*": "Cu to 4 Cu; N to 1 Cu (×2)", "Cu(CH3NC(CH3)NCH2)*": "Cu to 3 Cu; C to 2 Cu; N to 1 Cu", "H*": "H to 3 Cu"}, "along_the_path": {"before": {"eV_against_the_top_on_the_structures_mesh": -1.0, "parting_C2–H3_Å": 1.11, "bonded": "Cu to 3 Cu; N to 1 Cu"}, "top": {"eV_against_the_top_on_the_structures_mesh": 0.0, "parting_C2–H3_Å": 1.79, "bonded": "Cu to 3 Cu; H to 2 Cu; N to 1 Cu"}, "after": {"eV_against_the_top_on_the_structures_mesh": -0.35, "parting_C2–H3_Å": 3.39, "bonded": "Cu to 3 Cu; H to 3 Cu; N to 1 Cu"}}, "at_the_top": {"bonds_to_the_slab_Å": {"Cu1–Cu(s)": [2.35, 2.41, 2.49], "H3–Cu(s)": [1.78, 1.81], "N6–Cu(s)": [2.1]}, "own_bonds_Å": {"C2–N6": 1.34, "N6–C7": 1.38, "C7–C8": 1.5, "Cu1–N12": 1.94, "C7–N12": 1.31, "N12–C13": 1.46}, "bader_charge_e": -0.2, "bader_charges_e": {"Cu1": 0.27, "C2": 0.45, "N6": -1.14, "C7": 0.98, "C8": 0.0, "N12": -1.11, "C13": 0.33}, "work_function_eV": {"clean": 5.02, "with_it": 3.63}, "d_band_centre_of_the_bonded_atoms_when_clean_eV": -2.44, "largest_move_of_a_slab_atom_Å": 0.19, "wavenumbers_cm-1": "781i 55 60 79 90 98 118 131 156 168 180 248 279 315 349 384 501 537 575 606 764 797 959 978 999 1042 1058 1072 1110 1140 1238 1345 1349 1385 1409 1425 1439 1447 1459 1519 2891 2931 2962 2962 3002 3023 3034 3046", "structure_Å": "Cu1 0.00 0.00 1.84; C2 -0.68 4.19 2.46; H3 -0.14 5.33 1.20; H4 -1.74 4.35 2.21; H5 -0.29 4.81 3.28; N6 -0.20 2.95 2.22; C7 0.88 2.48 2.93; C8 1.85 3.43 3.58; H9 2.87 3.02 3.56; H10 1.58 3.62 4.63; H11 1.87 4.39 3.04; N12 1.00 1.17 3.02; C13 2.14 0.60 3.73; H14 1.99 -0.48 3.83; H15 3.08 0.75 3.16; H16 2.26 1.03 4.74; Cu(s) -1.47 0.41 -0.03; Cu(s) -0.14 -1.74 0.07; Cu(s) 1.22 0.44 -0.12; Cu(s) -1.40 4.90 0.01; Cu(s) 1.15 4.89 0.00; Cu(s) -0.18 2.55 0.16"}}, "run_times": ["a search for a fragment's poses with the learned potential PET-MAD (80 atoms): 1,323 s on 16 vCPUs (AMD EPYC).", "a search for a step's saddles with the learned potential PET-MAD (80 atoms): 651 s on 16 vCPUs (Intel Xeon).", "rev-vdW-DF2 search for a saddle and its ends in our DFT code, with the learned potential PET-MAD choosing the steps (80 atoms): 1,308 s on 16 vCPUs (AMD EPYC).", "rev-vdW-DF2 relaxation of a slab in our DFT code (64 atoms): 33 s on 16 vCPUs (AMD EPYC).", "rev-vdW-DF2 single point on a slab in our DFT code, with a search for lower electronic states, 3 runs (64 to 80 atoms): 22 to 531 s each on 16 vCPUs (AMD EPYC).", "r²SCAN+rVV10 single point on a slab in our DFT code, with a search for lower electronic states, 2 runs (64 to 80 atoms): 210 to 276 s each on 16 vCPUs (AMD EPYC).", "optB88-vdW single point on a slab in our DFT code, with a search for lower electronic states, 2 runs (64 to 80 atoms): 73 to 100 s each on 16 vCPUs (Intel Xeon).", "RPBE single point on a slab in our DFT code, with a search for lower electronic states, 2 runs (64 to 80 atoms): 50 to 110 s each on 16 vCPUs (AMD EPYC).", "searches for saddles and their ends with a learned potential, and not DFT (80 atoms): 27 s on one shared H100.", "rev-vdW-DF2 force constants of an adsorbate by finite differences in our DFT code, 3 runs (80 atoms): 534 to 1,138 s each on 16 vCPUs (AMD EPYC, Intel Xeon)."]}